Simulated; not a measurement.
{"formula": "MgGeP2", "space_group": "I-42d", "property": "band gap under pressure", "method": {"name": "r²SCAN, from cells of slightly less and more volume with the shape and atoms relaxed, at 0 K", "program": "dft", "known_error": "In our tests of r²SCAN on nine mostly stiff crystals without moments, the gap's dE/d ln V was on average 1.0 eV from the measured one and its dE/dP 7 meV per GPa, though a soft crystal's error per GPa can be many times that."}, "notes": ["The remaining notes are on the crystal's structure and ground state.", "The gap in r²SCAN is typically 20 to 30% too narrow, by our tests."], "caution": "Some of these results are doubtful; see the notes after them.", "structure": {"cell": {"a": 5.766, "c": 10.611}, "sites": [["Mg", "4a", 0, 0, 0], ["Ge", "4b", 0, 0, 0.5], ["P", "8d", 0.2805, 0.25, 0.125]], "relaxed_in": "r²SCAN", "starting_structure": "a calculated one from the Materials Project"}, "values": {"gap_slope_with_pressure_meV_per_GPa": null, "gap_slope_with_log_volume_eV": null, "least_direct_gap_slope_with_log_volume_eV": 2.86, "hydrostatic_bulk_modulus_GPa": 71.2}, "ground_state": {"method": "r²SCAN", "program": "dft", "energy_above_hull_meV_per_atom": 4, "band_gap_eV": 1.73, "magnetic_order": "none"}, "notes_on_the_results": {"notes": ["With 2% less and more volume (steps of 0.02 in ln V), and the shape and atoms relaxed, the pressure changes by +1.48 and −1.36 GPa, which is a bulk modulus of 71.2 GPa. Each 1% of volume changes a by 0.27% and c by 0.45%.", "The r²SCAN gap changes by −58 meV when squeezed and by +42 meV when stretched. Those make no single slope, as the bottom of the conduction bands moves to another k-point when stretched. The squeezed side alone gives a dE/d ln V of 2.92 eV and the stretched side 2.08, and neither counts as a result.", "The least direct gap changes by −58 meV when squeezed and by +56 meV when stretched, so its dE/d ln V is 2.86 eV and its dE/dP is −40.2 meV per GPa."]}, "run_times": {"this_property": ["r²SCAN relaxation in a fixed cell, 7 runs (8 atoms, 245 k-points): from 8 s (1 step) to 33 s (3 steps) on 4 vCPUs, summing to 2.0 min.", "r²SCAN single point with band energies, 3 runs (8 atoms, 75 k-points): from 6 s to 15 s (both of those: bands at 37 k-points) on 4 vCPUs, summing to 27 s.", "Together these used 9.7 vCPU-minutes."]}}